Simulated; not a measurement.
{"formula": "TiMnIr2", "space_group": "P4/mmm", "property": "altermagnetism and spin splitting", "method": {"name": "r²SCAN", "program": "dft", "known_error": "Its classing of a given order agreed with a second analysis for all 137 antiferromagnets in our tests, so it is as sure as the calculated order and structure."}, "notes": ["The values leave out spin–orbit coupling.", "The remaining notes are on the crystal's structure and ground state.", "r²SCAN can give a metal moments that are too large, or that the real one lacks, and can choose the wrong order."], "caution": "The crystal's structure or ground state is in some doubt; see the notes after the results.", "structure": {"cell": {"a": 4.059, "c": 3.473}, "sites": [["Ti", "1a", 0, 0, 0], ["Mn", "1c", 0.5, 0.5, 0], ["Ir", "2e", 0, 0.5, 0.5]], "relaxed_in": "r²SCAN", "starting_structure": "a calculated one from the Open Quantum Materials Database"}, "values": {"is_altermagnet": false, "largest_spin_moment_within_a_sphere_μB": 3.68}, "ground_state": {"method": "r²SCAN", "program": "dft", "energy_above_hull_meV_per_atom": 0, "magnetic_order": "antiferromagnetic"}, "notes_on_the_results": {"notes": ["In the calculated order, spins are parallel out to 3.47 Å, and opposed in half of the Mn–Mn pairs at 4.06 Å and in half at 5.34 Å. The real crystal's pattern can be another.", "It isn't an altermagnet, since a translation takes one spin's atoms to the other's, which makes the two spins' bands the same at every k-point. None of the orders that were searched is one.", "The remaining notes are on the crystal's structure and ground state.", "In its magnetic order, a distortion strains the crystal by up to 0.2%, which is averaged out in the structure that is given."]}}